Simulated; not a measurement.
{"formula": "Ra3Nb2O2(PO4)4", "space_group": "P-1", "property": "relaxed structure and formation energy", "method": {"name": "r²SCAN", "program": "dft", "known_error": "On oxides and halides in our tests, it missed measured formation enthalpies by 0.07 eV per atom and volumes by 1% on average."}, "notes": ["A learned potential took the relaxation's first steps, and DFT finished it. No distortion of lower symmetry was looked for, except any that an order of spins or orbitals brings, so the crystal may be unstable against one.", "The values with spin–orbit coupling rest on a further run, with no atom moved. All the others leave it out.", "The hull is built from a list of measured and predicted phases of these elements, in the same method. Most of those were relaxed by a learned potential and then loosely by DFT, which in a few left the potential's cell as it was.", "In our tests the cohesive energies of 22 transition metals missed by 0.4 eV per atom on average, and a compound carries its elements' errors in proportion.", "A label such as Ra1 counts that element's sites, in the structure's order.", "The formation energy is relative to bcc Ra, bcc Nb, black P (measured enthalpies usually start from red P or else from white P, which lies higher) and O₂ molecules.", "Our list of phases has no other structure of this formula, so none was compared.", "Nearly all the compounds of Ra from which the hull is built are copies of like elements' compounds, so a missing competing phase is likelier than usual.", "Radium has no stable isotope, so this crystal is radioactive.", "In a wide-gap oxide of Ti, V, Nb, Ta, Mo or W, the gap in r²SCAN is typically 0 to 15% below the measured edge of absorption, by our tests."], "structure": {"cell": {"a": 4.935, "b": 9.171, "c": 9.778, "alpha": 88.45, "beta": 78.44, "gamma": 78.53}, "sites": [["Ra", "1a", 0, 0, 0], ["Ra", "2i", 0.4368, 0.7797, 0.4128], ["Nb", "2i", 0.2519, 0.6063, 0.7744], ["P", "2i", 0.1865, 0.6314, 0.1363], ["P", "2i", 0.2966, 0.1388, 0.2837], ["O", "2i", 0.0054, 0.754, 0.2342], ["O", "2i", 0.029, 0.199, 0.2206], ["O", "2i", 0.0523, 0.4933, 0.1338], ["O", "2i", 0.2128, 0.0946, 0.4348], ["O", "2i", 0.2569, 0.6871, 0.9873], ["O", "2i", 0.2486, 0.5528, 0.6044], ["O", "2i", 0.4532, 0.2707, 0.2847], ["O", "2i", 0.4652, 0.5752, 0.1911], ["O", "2i", 0.4725, 0.0107, 0.1901]], "relaxed_in": "r²SCAN", "before_relaxation": {"source": "a guess, made by putting other elements into another crystal's structure, with its cell estimated from like compounds, by learned potentials and a fit to DFT's volumes", "space_group": "P-1", "cell": {"a": 4.968, "b": 9.218, "c": 9.703, "alpha": 88.3, "beta": 78.64, "gamma": 78.38}, "sites": [["Ra", "1a", 0, 0, 0], ["Ra", "2i", 0.4404, 0.7836, 0.4109], ["Nb", "2i", 0.2514, 0.6061, 0.7729], ["P", "2i", 0.1847, 0.6318, 0.1379], ["P", "2i", 0.2997, 0.1392, 0.2832], ["O", "2i", 0.0087, 0.7548, 0.2366], ["O", "2i", 0.0289, 0.1988, 0.2228], ["O", "2i", 0.0475, 0.4959, 0.1379], ["O", "2i", 0.2214, 0.0931, 0.4354], ["O", "2i", 0.2504, 0.6867, 0.9874], ["O", "2i", 0.2546, 0.5568, 0.5997], ["O", "2i", 0.4543, 0.2703, 0.2831], ["O", "2i", 0.4643, 0.5739, 0.1907], ["O", "2i", 0.4729, 0.0121, 0.1873]]}}, "values": {"formation_energy_eV_per_atom": -2.903, "energy_above_hull_meV_per_atom": 0, "cohesive_energy_eV_per_atom": 5.94, "band_gap_eV": 3.88, "gap_is_direct": false, "least_direct_gap_eV": 3.89, "density_g_per_cm3": 4.99, "volume_Å3_per_atom": 15.73, "magnetic_order": "none", "formation_energy_with_spin_orbit_eV_per_atom": -2.901, "band_gap_with_spin_orbit_eV": 3.87, "least_direct_gap_with_spin_orbit_eV": 3.88, "dimensions_of_bonding": 3, "is_polar": false, "nearest_neighbours_Å": {"P–O": 1.51, "Nb–O": 1.75, "Ra–O": 2.87}, "neighbours": {"Ra1 and Ra2": "10 O at 2.87 to 3.28 Å [more O from 3.84 Å]", "Nb": "6 O (1 at 1.75 and 5 at 1.96 to 2.23 Å) [NbO₆ octahedron, uneven bonds, angles 81 to 97°]", "P1 and P2": "4 O at 1.51 to 1.56 Å", "O1, O4 and O9": "1 P at 1.51 to 1.52 Å and 3 Ra at 2.87 to 3.28 Å", "O2, O5, O7 and O8": "1 P at 1.53 to 1.56 Å, 1 Nb at 2.00 to 2.23 Å (P–O–Nb 136 to 158°) and 1 Ra at 2.87 to 3.12 Å", "O3": "1 P at 1.54 Å and 1 Nb at 1.96 Å (P–O–Nb 145°)", "O6": "1 Nb at 1.75 Å and 2 Ra at 2.93 and 3.13 Å"}, "shortest_distances_of_other_pairs_Å": {"Ra–P": 3.48, "Ra–Nb": 3.85}, "lowest_mixture_of_other_formulas": [{"formula": "Ra2P2O7", "space_group": "Pnma", "share_of_atoms": 0.611, "formation_energy_eV_per_atom": -2.963, "structure_is_by_analogy": true}, {"formula": "NbO(PO4)", "space_group": "P2_1/c", "share_of_atoms": 0.227, "formation_energy_eV_per_atom": -2.694, "structure_is_from": "the Materials Project"}, {"formula": "Nb9O21(PO4)", "space_group": "I-4", "share_of_atoms": 0.162, "formation_energy_eV_per_atom": -2.857, "structure_is_from": "the Materials Project"}], "energy_above_that_mixture_meV_per_atom": -18}, "notes_on_the_results": {"notes": ["Through its 10 O, Ra1 shares edges with 6 Ra, 2 Nb and 4 P, and corners with 2 P. Through its 10 O, Ra2 shares edges with 7 Ra, 2 Nb and 3 P, and corners with 2 P. Through its 6 O, Nb shares edges with 3 Ra, and corners with 5 P. Through its 4 O, P1 shares edges with 2 Ra, and corners with 1 Ra and 3 Nb. Through its 4 O, P2 shares edges with 3 Ra, and corners with 2 Ra and 2 Nb.", "The relaxed crystal is itself among the listed phases, one built by analogy with a form of Ba₃Nb₂P₄O₁₈.", "No moments survive from a start with parallel spins.", "The band gap is indirect, from the zone-boundary point k = (0, 0.5, 0) to the zone-boundary point k = (0, 0, 0.5). The least direct gap lies at the zone-boundary point k = (0, 0.5, 0). Here k is in the reciprocal axes of the conventional cell."]}, "run_times": {"relaxation_and_ground_state": ["The learned potential PET-MAD, first guess at the structure, which DFT may not use (27 atoms): 17 s on 4 vCPUs (AMD EPYC).", "r²SCAN single point, 2 runs (27 atoms): 37 s (32 k-points, spin-polarised) and 43 s (96 k-points) on 16 vCPUs (Intel Xeon).", "r²SCAN single point (27 atoms, 16 k-points): 43 s on 4 vCPUs (Intel Xeon).", "r²SCAN relaxation (27 atoms, 32 k-points, 11 steps): 68 s on 16 vCPUs (AMD EPYC).", "r²SCAN single point with band energies, 2 runs (27 atoms, 24 k-points): 21 s (bands at 14 k-points) and 48 s (bands at 101 k-points) on 16 vCPUs (Intel Xeon).", "r²SCAN+SOC single point with band energies (27 atoms, 16 k-points, bands at 12 k-points): 2.9 min on 16 vCPUs (Intel Xeon).", "Together these used 1.8 vCPU-hours."]}}